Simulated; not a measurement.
{"formula": "Ni3TeO8", "space_group": "P2", "property": "magnetic moments under pressure", "method": {"name": "r²SCAN+U (U = 2.4 eV on Ni), from cells of slightly less and more volume with the shape and atoms relaxed, at 0 K", "program": "dft", "known_error": "In our tests of r²SCAN on three strongly magnetic metals, the net moment's fall with pressure was within 12% of the measured one in two of them, but three times too small in YFe₂, and in 29 crystals whose d ln m/d ln V was 1 or more, another meta-GGA found no magnetic order in half, and typically differed by a factor of two in the rest."}, "notes": ["The values leave out spin–orbit coupling.", "The remaining notes are on the crystal's structure and ground state.", "r²SCAN+U can choose the wrong magnetic order, or give one to a crystal that really has none."], "caution": "The crystal's structure or ground state is in some doubt; see the notes after the results.", "structure": {"cell": {"a": 4.387, "b": 5.507, "c": 4.896, "beta": 88.59}, "sites": [["Ni", "1a", 0, 0, 0], ["Ni", "1b", 0, 0.6995, 0.5], ["Ni", "1c", 0.5, 0.4983, 0], ["Te", "1d", 0.5, 0.2052, 0.5], ["O", "2e", 0.2298, 0.7283, 0.1633], ["O", "2e", 0.2457, 0.9633, 0.6662], ["O", "2e", 0.2658, 0.2458, 0.1754], ["O", "2e", 0.2698, 0.4631, 0.6821]], "relaxed_in": "r²SCAN+U (U = 2.4 eV on Ni)", "starting_structure": "a calculated one from the Alexandria database"}, "values": {"log_moment_slope_with_log_volume": 1.01, "hydrostatic_bulk_modulus_GPa": 172}, "ground_state": {"method": "r²SCAN+U", "program": "dft", "energy_above_hull_meV_per_atom": 165, "magnetic_order": "ferromagnetic"}, "notes_on_the_results": {"notes": ["With 2% less and more volume (steps of 0.02 in ln V), and the shape and atoms relaxed, in the same magnetic order, the pressure changes by +3.63 and −3.25 GPa, which is a bulk modulus of 172 GPa. Each 1% of volume changes a by 0.46%, b by 0.28% and c by 0.26%, and the angles too.", "The integral of the spin density's size, which is 0.43 μB per atom, changes by −1.92% when squeezed and by +2.11% when stretched, so d ln m/d ln V is 1.01. The net moment doesn't change.", "The remaining notes are on the crystal's structure and ground state.", "The gap depends on the magnetic order: on the k-points of the final runs in r²SCAN+U, an order with opposed spins at +5.9 meV per Ni has a gap of about 0.3 eV, where the given order has none.", "A distortion to a lower symmetry strains the crystal by up to 1.5% and shifts atoms by up to 0.07 Å, which is averaged out in the structure that is given.", "The crystal comes out as a metal with its U, which suits insulators: a U favours moments, and an order of charges or orbitals that would open a gap can be missed."]}, "run_times": {"this_property": ["r²SCAN+U relaxation in a fixed cell, 11 runs (24 atoms, 378 k-points, spin-polarised): from 4.9 min (4 steps) to 7.4 min (5 steps) on 16 vCPUs (AMD EPYC), summing to 68 min."]}}